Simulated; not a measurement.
{"formula": "AgAu2Zn2", "space_group": "P4/mbm", "property": "plasma frequency and Fermi velocity", "method": {"name": "r²SCAN", "program": "The DFT code and BoltzTraP2 26.3.1", "known_error": "In our tests on 28 metals, its plasma frequencies missed the measured ones by 13% in the median and were mostly too high, most of all in the magnets Fe and FeSn, at 1.7 and 2.6 times the measured."}, "notes": ["BoltzTraP2 interpolated the bands from 825 irreducible k-points. The sums over the Fermi surface are at 300 K, without spin–orbit coupling. The plasma frequency is Drude's, unscreened. All electrons are taken to have one mean free path λ, which isn't calculated. Correlations that make electrons heavier are left out."], "values": {"plasma_frequency_eV": 7.06, "rms_fermi_velocity_1e5_m_per_s": 11.0, "resistivity_times_mean_free_path_1e-16_ohm_m2": 11.9, "lowest_plasma_frequency_eV": 6.72, "highest_plasma_frequency_eV": 7.69, "resistivity_times_mean_free_path_along_best_axis_1e-16_ohm_m2": 9.19, "resistivity_times_mean_free_path_along_worst_axis_1e-16_ohm_m2": 13.9}, "structure": {"cell": {"a": 7.492, "c": 2.957}, "sites": [["Ag", "2a", 0, 0, 0], ["Au", "4g", 0.1407, 0.6407, 0], ["Zn", "4h", 0.341, 0.841, 0.5]], "relaxed_in": "r²SCAN", "starting_structure": "a calculated one from the Alexandria database"}, "ground_state": {"method": "r²SCAN", "program": "dft", "energy_above_hull_meV_per_atom": 30, "magnetic_order": "none"}, "notes_on_the_results": {"notes": ["The plasma frequency is 6.72 eV in the ab plane and 7.69 along c, with a root mean square of 7.06. On their own k-mesh, these sums have 0.26 states per eV and atom at the Fermi level.", "The resistivity times λ is 13.9 × 10⁻¹⁶ Ω m² in the ab plane and 9.19 along c, with a harmonic mean of 11.9."]}, "run_times": {"this_property": ["r²SCAN single point with band energies (10 atoms, 256 k-points, bands at 60 k-points): 21 s on 4 vCPUs (Intel Xeon).", "r²SCAN single point with band energies, 6 runs (10 atoms, 256 k-points): from 11 s (bands at 140 k-points) to 37 s (bands at 320 k-points) on 16 vCPUs, summing to 2.3 min.", "BoltzTraP2, band interpolation and Boltzmann transport, 4 runs (10 atoms, 6 bands): from 9 s (324 irreducible k-points) to 15 s (825 irreducible k-points) on 4 vCPUs (AMD EPYC), summing to 48 s.", "Together these used 42 vCPU-minutes."]}}